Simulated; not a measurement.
{"formula": "Ca3Au2Sb", "space_group": "P-3m1", "property": "Mössbauer parameters", "of": {"nucleus": "197Au"}, "method": {"name": "r²SCAN", "program": "dft", "known_error": "Those of linear gold(I) were 11 to 38% too small, and those of square-planar gold(III) up to 1.9 mm/s off, most of all where the measured one is near zero."}, "notes": ["Spin–orbit coupling is left out, which can move the gradients at and beside Au and Sb. In our tests it moved some heavy elements' by next to nothing, and Bi's in Bi₂Se₃ by over half.", "The line was fitted to shifts from −1.47 to +2.45 mm/s, so one outside that range may be further off."], "values": {"sites": {"Au1": {"isomer_shift_mm_per_s": null, "quadrupole_splitting_mm_per_s": -1.92, "Vzz_1e21_V_per_m2": -18.1, "asymmetry": 0, "Vzz_axis": "along c (towards a neighbouring Ca)"}, "Au2": {"isomer_shift_mm_per_s": null, "quadrupole_splitting_mm_per_s": -0.47, "Vzz_1e21_V_per_m2": -4.4, "asymmetry": 0, "Vzz_axis": "along c (towards a neighbouring Ca)"}, "Au3": {"isomer_shift_mm_per_s": null, "quadrupole_splitting_mm_per_s": 0.57, "Vzz_1e21_V_per_m2": 5.4, "asymmetry": 0, "Vzz_axis": "along c (towards a neighbouring Ca)"}}}, "structure": {"cell": {"a": 5.145, "c": 13.41}, "sites": [["Ca", "2c", 0, 0, 0.2432], ["Ca", "2d", "1/3", "2/3", 0.082], ["Ca", "2d", "1/3", "2/3", 0.5798], ["Au", "1a", 0, 0, 0], ["Au", "1b", 0, 0, 0.5], ["Au", "2d", "1/3", "2/3", 0.8612], ["Sb", "2d", "1/3", "2/3", 0.3321]], "relaxed_in": "r²SCAN", "starting_structure": "a calculated one from the Alexandria database"}, "ground_state": {"method": "r²SCAN", "program": "dft", "energy_above_hull_meV_per_atom": 57, "magnetic_order": "none"}, "notes_on_the_results": {"notes": ["The parameters are for atoms at rest. Velocities are for the γ ray of 77.3 keV. The splitting has the sign of eQVzz, for the ground level's tabulated quadrupole moment Q of +547 mb (Stone, IAEA, INDC(NDS)-0833, 2021). A site's number counts its element's sites in the structure's order.", "At Au1 the isomer shift comes out as +5.77 mm/s.", "At Au2 the isomer shift comes out as +7.52 mm/s.", "At Au3 the isomer shift comes out as +7.01 mm/s.", "By Löwdin's projections in the DFT code, Au1's d orbitals hold 9.72 electrons, and dxy + dx²−y² − (dxz + dyz)/2 − dz² is +0.01, with z along the axis of Vzz; Au2's d orbitals hold 9.76 electrons, and dxy + dx²−y² − (dxz + dyz)/2 − dz² is −0.01, with z along the axis of Vzz; Au3's d orbitals hold 9.74 electrons, and dxy + dx²−y² − (dxz + dyz)/2 − dz² is −0.01, with z along the axis of Vzz. These counts move charge from anions to cations, so they compare only between sites with like neighbours, and to about 0.03 electron. A positive imbalance makes Vzz more positive, but uneven p orbitals, which aren't counted, often outweigh it.", "The isomer shift is against a source in Pt, from the density at the nucleus by a straight line that is fitted to the measured shifts of 12 sites. It misses those by nearly a fifth of their range, so the shift isn't given as a value."]}, "run_times": {"this_property": ["r²SCAN single point with electric field gradients (12 atoms, 735 k-points): 76 s on 4 vCPUs (Intel Xeon).", "r²SCAN single point with electric field gradients on a coarser k-mesh as a check (12 atoms, 400 k-points): 34 s on 4 vCPUs (Intel Xeon).", "r²SCAN single point (12 atoms, 400 k-points): 12 s on 16 vCPUs (AMD EPYC).", "Together these used 11 vCPU-minutes."]}}